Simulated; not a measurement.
{"formula": "BaPdIn", "space_group": "C2/m", "property": "orbital make-up of the electronic states", "method": {"name": "r²SCAN, with Löwdin's projections of the states", "program": "our DFT code", "known_error": "In our tests on 61 crystals, our DFT code and VASP agreed within 0.05 eV on a centre and 1 point on a share nine times in ten, but another choice of orbitals often changes a share by 10 to 60% of itself, and typically moves a centre by 0.1 eV, or by 0.3 for an early metal's d and 0.7 for a metal's p."}, "notes": ["Our DFT code projects the states on free atoms' orbitals, made orthogonal by Löwdin's method, and our own script averages over energy, so counts and shares are approximate.", "A shell's centre is the mean energy of the middle 80% of its filled states, over all its element's atoms, and its marks are the means around their 10% and 90% points. Its count includes its share of the bonds, so a formally empty shell has one too.", "Energies are from the Fermi level, and states are counted down to −12 eV, or −17 for Ba 5p, In 5s and In 5p. A shell may have gaps between its marks, so its centre is a mean and needn't be a level. Weight in a distant band can pull a mark far out, and the centre too.", "Densities of states are of both spins, and are converged to about 5%, except beside narrow peaks and in dips. Those at the Fermi level are averaged over about 0.1 eV, so beside a steep edge they take in its tail.", "The rest of the states lies in shells that aren't named, such as most elements' outer s, or in no orbital, as between the atoms. Most metals' empty p shells aren't projected on, so their neighbours' counts and shares take in part of that weight.", "The empty d shell of Ba is projected on for the shares, and not for the counts.", "The d shell of Ba is wide enough to take in part of the neighbours' states, so its weight at the Fermi level can be too high.", "These states are calculated without spin–orbit coupling, which would split Ba 5p and In 5p."], "values": {"filled_shells": {"Ba 5p": {"electrons_per_atom": 6.0, "centre_eV": -13.88, "lower_mark_eV": -14.1, "upper_mark_eV": -13.6}, "Pd 4d": {"electrons_per_atom": 9.5, "centre_eV": -2.84, "lower_mark_eV": -3.8, "upper_mark_eV": -2.0}, "In 5s": {"electrons_per_atom": 1.5, "centre_eV": -5.27, "lower_mark_eV": -6.5, "upper_mark_eV": -1.8}, "In 5p": {"electrons_per_atom": 2.4, "centre_eV": -1.64, "lower_mark_eV": -5.3, "upper_mark_eV": -0.2}}, "states_at_the_fermi_level_per_eV_per_atom": 0.56, "mean_states_per_eV_per_atom_in_ranges_from_the_fermi_level": {"−1.5 to 0 eV": 0.54, "−0.3 to 0 eV": 0.7, "0 to 0.3 eV": 0.45, "0 to 1.5 eV": 0.56}, "shares_at_the_fermi_level_percent": {"In 5p": 50, "Ba 5d": 26, "Pd 4d": 12, "In 5s": 3, "the rest": 10}, "states_at_the_fermi_level_per_eV_per_atom_of_its_element": {"Ba 5d": 0.43, "Pd 4d": 0.19, "In 5s": 0.056, "In 5p": 0.83}}, "structure": {"cell": {"a": 12.833, "b": 4.641, "c": 6.012, "beta": 99.38}, "sites": [["Ba", "4i", 0.1203, 0, 0.3196], ["Pd", "4i", 0.2084, 0, 0.874], ["In", "4i", 0.4017, 0, 0.1756]], "relaxed_in": "r²SCAN", "starting_structure": "a calculated one from the Alexandria database"}, "ground_state": {"method": "r²SCAN", "program": "our DFT code", "energy_above_hull_meV_per_atom": 0, "magnetic_order": "none"}, "notes_on_the_results": {"notes": ["Within 1.5 eV of the Fermi level the density of states, per eV and atom and averaged over about 0.1 eV, is highest (0.89) at the upper end of that range. Within 1.5 eV of the Fermi level it is lowest (0.28) at −0.75 eV."]}, "run_times": {"this_property": ["Our DFT code, r²SCAN single point with density of states, 2 runs (6 atoms, 384 k-points, 2,475-point k-mesh for the density of states): 34 to 38 s each on 16 vCPUs (AMD EPYC).", "Of these, the runs added for the analysis of the shells (methods run: r²SCAN) used 10 vCPU-minutes.", "Of these, the runs added for the analysis of the Fermi level (methods run: r²SCAN) used 9.1 vCPU-minutes.", "A calculation may also rest on runs that weren't added for it."]}}